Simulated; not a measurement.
{"formula": "ZnIn4P4S", "space_group": "R3m", "property": "surface energy and band edges", "of": {"face": "(1 0 -1 4)", "terminations": ["InP, with InS at 0.68 Å, InP at 1.35 Å and InP at 2.08 Å beneath it as cut", "ZnP, with InP at 0.64 Å beneath it as cut"]}, "method": {"name": "r²SCAN+rVV10 on a slab", "program": "dft"}, "notes": ["The cut breaks 8.4 In–P (2.52 to 2.56 Å) and 2.8 Zn–S (2.49 Å) bonds per nm², for the two new faces together.", "The slab's two sides differ, so its energy and stress are their means, and any pair of numbers is in the order of the terminations.", "The slab is bare and stoichiometric. A learned potential (PET-OMat) chose its cut."], "caution": "Some of these results are doubtful; see the notes after them.", "structure": {"cell": {"a": 4.113, "c": 50.026}, "sites": [["Zn", "3a", 0, 0, 0], ["In", "3a", 0, 0, 0.2001], ["In", "3a", 0, 0, 0.3966], ["In", "3a", 0, 0, 0.6015], ["In", "3a", 0, 0, 0.7983], ["P", "3a", 0, 0, 0.0461], ["P", "3a", 0, 0, 0.2513], ["P", "3a", 0, 0, 0.4478], ["P", "3a", 0, 0, 0.8495], ["S", "3a", 0, 0, 0.6516]], "relaxed_in": "r²SCAN+rVV10", "starting_structure": "a calculated one, made by putting other elements into a structure from the Materials Project or the Crystallography Open Database and relaxing it with the learned potential PET-OMat", "slab": {"atoms": 100, "thickness_A": 17.1, "surface_cell": {"a": 8.23, "b": 17.34, "gamma": 90.0}}}, "values": {"mean_surface_energy_J_per_m2": null, "ionisation_energy_eV": null, "electron_affinity_eV": null}, "ground_state": {"method": "r²SCAN+rVV10", "program": "dft", "energy_above_hull_meV_per_atom": 38, "magnetic_order": "none"}, "notes_on_the_results": {"notes": ["As cut, the slab has an electric field inside, from a polar cut or from charge that passes between its sides, and it wasn't relaxed. Another termination of this face needn't have one. Such a field tilts a slab's levels, and makes its energy depend on its thickness. So its figures are unreliable, and none is given as a value.", "The remaining notes are on the crystal's structure and ground state.", "At its size, the gap in r²SCAN+rVV10 is typically 20 to 40% too narrow, by our tests, and can be under half the real one."], "on_the_method": {"known_error": "None applies, since it gives no value."}}, "run_times": {"this_property": ["The learned potential PET-OMat, first guess at the structure, which DFT may not use (10 atoms): 7 s on 4 vCPUs (AMD EPYC).", "The learned potential PET-OMat, screening and relaxations of candidate slabs, 4 runs (at most 128 atoms): from 41 s (1 face) to 7.3 min (14 faces) on 16 vCPUs, summing to 12 min.", "r²SCAN+rVV10 relaxation in a fixed cell, 4 runs (cell with vacuum): from 44 s (50 atoms, 8 k-points, 4 steps) to 99 s (80 atoms, 8 k-points, 6 steps) on 16 vCPUs (AMD EPYC), summing to 4.7 min.", "r²SCAN+rVV10 single point, 24 runs: from 11 s (20 atoms, 80 k-points) to 8.3 min (100 atoms, 28 k-points, cell with vacuum) on 16 vCPUs (AMD EPYC), summing to 58 min.", "r²SCAN+rVV10 single point (10 atoms, 136 k-points): 27 s on 4 vCPUs (AMD EPYC).", "r²SCAN+rVV10 single point with band energies, 2 runs (80 atoms, cell with vacuum): 2.4 min (7 k-points, bands at 15 k-points) and 2.7 min (8 k-points, bands at 17 k-points) on 16 vCPUs (AMD EPYC).", "r²SCAN+rVV10 single point with band energies (10 atoms, 100 k-points, bands at 1 k-point): 11 s on 4 vCPUs (AMD EPYC).", "HSE06 single point, 3 runs: from 20 s (10 atoms, 100 k-points) to 2.7 min (50 atoms, 4 k-points, cell with vacuum) on 16 vCPUs (AMD EPYC), summing to 5.1 min.", "Together these used 23 vCPU-hours.", "These runs were for 8 cuts of its faces together."]}}